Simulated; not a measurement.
{"formula": "RbTlSe2", "space_group": "I4/mcm", "property": "band gap", "method": {"name": "HSE06, without phonons or spin–orbit coupling, but for the values that name the coupling", "program": "dft", "known_error": "In our tests on 150 semiconductors to which it gave 1 to 4 eV, HSE06 missed the measured gap by 0.3 eV on average, and was up to about 1 eV too narrow in ionic ones."}, "notes": ["HSE06's band edges were sought on its k-mesh, at points where the ground state's bands lie at or near their edges, and where its own levels pointed to a narrower gap. So a place that symmetry doesn't fix is usually taken from those bands, and is only rough.", "The change that spin–orbit coupling makes to the gap is from HSE06 made self-consistent with it.", "In our tests on 16 gaps under 4 eV, HSE06 with the coupling was 0.2 eV narrower than measured on average, and it can be 1 eV narrower in an ionic crystal.", "Coordinates of k are in the reciprocal axes of the conventional cell."], "values": {"band_gap_eV": 1.91, "gap_type": "indirect", "valence_top_at": "Γ", "conduction_bottom_at": "near k = (0, 0, 0.52)", "least_direct_gap_eV": 1.99, "least_direct_gap_at": "Γ", "band_gap_with_spin_orbit_eV": 1.76, "least_direct_gap_with_spin_orbit_eV": 1.84}, "structure": {"cell": {"a": 8.256, "c": 7.157}, "sites": [["Rb", "4a", 0, 0, 0.25], ["Tl", "4b", 0, 0.5, 0.25], ["Se", "8h", 0.1725, 0.6725, 0]], "relaxed_in": "r²SCAN+rVV10", "starting_structure": "a calculated one, made by putting other elements into a structure from the Materials Project or the Crystallography Open Database and relaxing it with the learned potential PET-OMat"}, "ground_state": {"method": "r²SCAN+rVV10", "program": "dft", "energy_above_hull_meV_per_atom": 0, "band_gap_eV": 1.36, "band_gap_with_spin_orbit_eV": 1.24, "magnetic_order": "none"}, "run_times": {"this_property": ["HSE06 single point with band energies, 2 runs (8 atoms): 10 s (3×3×3 k-mesh, bands at 1 k-point) and 23 s (4×4×4 k-mesh, bands at 4 k-points) on 16 vCPUs (AMD EPYC).", "HSE06+SOC single point with band energies (8 atoms, 3×3×3 k-mesh, bands at 1 k-point): 65 s on 16 vCPUs (AMD EPYC).", "Together these used 26 vCPU-minutes."]}}